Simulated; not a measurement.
{"formula": "In2Te", "space_group": "Cmcm", "property": "surface energy and work function", "of": {"face": "(0 0 1)", "termination": "In2Te, with In2Te at 3.15 Å beneath it as cut"}, "method": {"name": "r²SCAN+rVV10 on a slab", "program": "dft", "known_error": "In our r²SCAN tests, work functions were 0.2 eV too low on average and up to 0.7 (37 faces of 16 crystals), and five elements' mean surface energies within 21% of measurement; compounds' are untested."}, "notes": ["The surface stress is rough: in our test on one face of a metal, it went from 0.8 to 1.9 N/m with the mesh and the thickness.", "The cut breaks 7.0 In–Te (3.15 Å) and 3.5 In–In (3.16 Å) bonds per nm², for the two new faces together.", "The slab is bare and stoichiometric. A learned potential (PET-OMat) chose its cut and starting positions, from which r²SCAN+rVV10 relaxed it. A reconstruction may have been missed, and no other thickness was tried.", "The values leave out spin–orbit coupling."], "caution": "Some of these results are doubtful; see the notes after them.", "structure": {"cell": {"a": 4.346, "b": 13.097, "c": 6.294}, "sites": [["In", "4c", 0, 0.0102, 0.25], ["In", "4c", 0, 0.3408, 0.25], ["Te", "4c", 0, 0.674, 0.25]], "relaxed_in": "r²SCAN+rVV10", "starting_structure": "a calculated one from the Alexandria database", "slab": {"atoms": 18, "thickness_A": 18.9, "surface_cell": {"a": 4.35, "b": 6.9, "gamma": 108.4}}}, "values": {"surface_energy_J_per_m2": 0.22, "work_function_eV": 4.41, "tensile_surface_stress_averaged_over_directions_N_per_m": 0.7, "outer_atoms_move_out_from_slab_middle_A": {"In": {"least": -0.35, "greatest": 0.05}, "Te": 0.36}}, "ground_state": {"method": "r²SCAN+rVV10", "program": "dft", "energy_above_hull_meV_per_atom": 41, "magnetic_order": "none"}, "notes_on_the_results": {"notes": ["The atoms of so soft a crystal can stay where the learned potential left them, with forces under the limit, so the outer atoms' moves are unsure.", "The remaining notes are on the crystal's structure and ground state.", "Another structure of this formula, one from Alexandria in space group P-3m1, lies 17 meV per atom below the crystal."]}, "run_times": {"this_property": ["The learned potential PET-OMat, first guess at the structure, which DFT may not use (6 atoms): 8 s on 4 vCPUs (AMD EPYC).", "The learned potential PET-OMat, screening and relaxations of candidate slabs, 3 runs (at most 112 atoms): from 36 s (1 face) to 2.1 min (14 faces) on 16 vCPUs (Intel Xeon), summing to 3.4 min.", "r²SCAN+rVV10 relaxation in a fixed cell, 4 runs (cell with vacuum): from 20 s to 77 s (both of those: 18 atoms, 36 k-points, 7 steps) on 16 vCPUs, summing to 2.6 min.", "r²SCAN+rVV10 single point, 7 runs: from 8 s (6 atoms, 1,144 k-points) to 62 s (18 atoms, 78 k-points, cell with vacuum) on 16 vCPUs, summing to 3.6 min.", "Together these used 2.6 vCPU-hours.", "These runs were for 4 cuts of its faces together."]}}